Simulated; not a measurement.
{"material": "Ca(111) on N-ended Ta₂N(11−21) (ε-Fe₂N structure)", "family": "metal films on conducting carbides and nitrides", "design": {"metal": "Ca(111)", "substrate": "Ta2N(11-21):N"}, "interface": "Ca(111) on N-ended Ta₂N(11−21) (ε-Fe₂N structure)", "metal_structure": "fcc", "model": "A clean film on a clean face, at 0 K. It is strained to a common cell with at least six of its atoms to a layer, and never to a smaller one or a multiple of that, even where the two lattices match, so it usually meets the face at many different sites. The work of adhesion is the work to part them, or twice the metal's surface energy if that is less. The contact angle follows from it by the Young–Dupré equation.", "method": "r²SCAN+rVV10 with PAW at 450 eV, in the DFT code. The learned potential PET-MAD searched for the face's reconstruction and the film's placing, and DFT relaxed the lowest that it found, with the ceramic's lower half held and the film's outer layers rigid. There is no dipole correction. Each material's crystal and surface energy, and an insulator's band edges, were calculated once beforehand, and aren't among this design's timed runs.", "check_against_measurements": {"summary": "The work of adhesion was compared with published wetting, mostly read at second hand (Samsonov 1980, Xiao 1996, Nicholas 1998, Frage 2002, and others). Nearly all is of liquid drops, whose works were divided by 0.78, the median ratio of the liquids' measured tensions to the calculated surface energies. Only six pairs on these crystals were scored, too few for a verdict. Changes between Ag, Cu, Co and Ni on TiN were 0.89 J/m² off, against 1.68 for predicting none. The one change of substrate was 2.7 J/m² off, against a single doubtful angle for Co on ZrN, so the least change is supported only for a change of metal. On TiN and TiC, Ag, Cu, Co and Sn came out 0.5 to 1.2 J/m² too high. Pairs that reacted in the laboratory or were disputed were left out, though some are allowed here, such as Co on TiC. The angle was not scored, and the height is unchecked. Those six are all on the rock salt structure. Two that were found later, Cu on Mo₂C and Ag on Ti₂SnC, were missed by 0.1 and 0.2 J/m². The second was calculated to wet fully, so its value is just twice silver's surface energy. The other structures are unchecked, as are films of Sb, Bi and compounds.", "properties": {"work of adhesion": {"bar": "missed, with an error in a change of 1.30 J/m² where at most 0.45 was allowed, on 4 independent changes where 8 were needed", "least_change_taken_as_resolved": "1.5 J/m²"}}}, "warnings": ["This face's ending names its highest atoms, or an ionic crystal's highest cation, which needn't make up its whole outer plane.", "To fit the cell, the film is strained by over 7% in one direction, far more than a thick film would hold. The work to part is that strained film's, while the metal's surface energy, which sets the contact angle and caps the work of adhesion, is the unstrained one."], "caution": "Some of these results are doubtful; see the notes after them.", "work_of_adhesion_J_per_m2": 1.12, "work_to_part_J_per_m2": 1.83, "work_to_part_before_sides_relax_J_per_m2": 2.22, "work_to_part_by_PET_MAD_J_per_m2": 1.69, "given_back_as_sides_relax_J_per_m2": {"film": 0.14, "ceramic": 0.25}, "contact_angle_degrees": 0, "metal_surface_energy_J_per_m2": 0.56, "ceramic_surface_energy_mean_of_both_faces_J_per_m2": 2.89, "first_layer_above_highest_ceramic_atom_angstrom": 1.54, "first_layer_to_nearest_ceramic_atom": {"Ca–Ta": {"least_angstrom": 3.08, "mean_angstrom": 3.14, "film_atoms": 8, "film_atoms_near_the_least": 8, "near_means_within_angstrom": 0.35}, "Ca–N": {"least_angstrom": 2.4, "mean_angstrom": 2.52, "film_atoms": 8, "film_atoms_near_the_least": 8, "near_means_within_angstrom": 0.35}}, "in_the_top_angstrom_of_a_cell_of_the_bare_face": "4 N and 3 Ta", "area_angstrom2": 102.1, "film_principal_strains": [0.0477, -0.086], "angle_as_laid_between_film_shortest_in_plane_bond_and_face_shortest_repeat_degrees": 0.0, "k_mesh": [4, 2, 1], "crystals": ["Ta₂N is indexed in P-31m, with a = 5.279 Å, c = 4.921 Å, as DFT relaxed it. It started from the Materials Project's entry mp-1079438, which PET-MAD relaxed first."], "structure_relaxed_by_PET_MAD": {"cell_angstrom": [[7.217, 0.0, 0.0], [2.849, 14.149, 0.0], [0.0, 0.0, 30.592]], "elements": ["Ta", "Ta", "Ta", "Ta", "Ta", "Ta", "N", "N", "Ta", "Ta", "Ta", "Ta", "Ta", "Ta", "N", "N", "N", "N", "Ta", "Ta", "Ta", "Ta", "Ta", "Ta", "N", "N", "Ta", "Ta", "Ta", "Ta", "Ta", "Ta", "N", "N", "N", "N", "Ta", "Ta", "Ta", "Ta", "Ta", "Ta", "N", "N", "Ta", "Ta", "Ta", "Ta", "Ta", "Ta", "N", "N", "N", "N", "Ta", "Ta", "Ta", "Ta", "Ta", "Ta", "N", "N", "Ta", "Ta", "Ta", "Ta", "Ta", "Ta", "N", "N", "N", "N", "Ca", "Ca", "Ca", "Ca", "Ca", "Ca", "Ca", "Ca", "Ca", "Ca", "Ca", "Ca", "Ca", "Ca", "Ca", "Ca", "Ca", "Ca", "Ca", "Ca", "Ca", "Ca", "Ca", "Ca", "Ca", "Ca", "Ca", "Ca", "Ca", "Ca", "Ca", "Ca"], "positions_angstrom": [[5.106, 4.09, 5.674], [6.53, 11.165, 5.674], [3.019, 6.564, 5.656], [4.444, 13.639, 5.656], [6.937, 1.785, 5.663], [8.361, 8.86, 5.663], [1.862, 1.575, 5.519], [3.287, 8.65, 5.519], [2.045, 3.654, 5.948], [3.469, 10.729, 5.948], [3.994, 1.327, 5.938], [5.418, 8.402, 5.938], [7.42, 6.055, 5.875], [8.844, 13.13, 5.875], [7.181, 3.943, 5.5], [8.605, 11.017, 5.5], [3.555, 4.91, 6.831], [4.979, 11.984, 6.831], [1.729, 1.43, 7.822], [3.154, 8.504, 7.822], [7.042, 3.779, 7.852], [8.466, 10.854, 7.852], [5.095, 6.152, 7.803], [6.52, 13.227, 7.803], [7.208, 5.921, 7.96], [8.632, 12.996, 7.96], [5.968, 0.986, 8.215], [7.393, 8.061, 8.215], [2.098, 5.686, 8.199], [3.522, 12.761, 8.199], [4.06, 3.332, 8.212], [5.484, 10.407, 8.212], [3.608, 6.893, 9.187], [5.033, 13.968, 9.187], [7.47, 2.177, 9.187], [8.894, 9.252, 9.187], [7.05, 5.804, 10.14], [8.47, 12.876, 10.139], [3.649, 1.086, 10.169], [5.074, 8.16, 10.17], [1.715, 3.406, 10.165], [3.139, 10.48, 10.166], [3.85, 3.187, 10.366], [5.274, 10.26, 10.37], [4.095, 5.28, 10.524], [5.52, 12.353, 10.523], [5.988, 2.886, 10.587], [7.413, 9.96, 10.591], [0.656, 0.514, 10.53], [2.081, 7.589, 10.533], [7.602, 4.138, 13.774], [9.024, 11.218, 13.781], [5.61, 6.591, 11.483], [7.032, 13.665, 11.483], [3.691, 2.985, 12.493], [5.111, 10.057, 12.501], [1.761, 5.291, 12.553], [3.18, 12.366, 12.543], [5.648, 0.65, 12.571], [7.077, 7.721, 12.576], [0.541, 0.333, 12.753], [1.97, 7.409, 12.764], [0.777, 2.456, 12.707], [2.201, 9.532, 12.714], [2.648, 0.172, 12.854], [4.076, 7.244, 12.857], [6.019, 4.92, 12.765], [7.439, 11.997, 12.771], [4.147, 1.519, 13.833], [5.576, 8.584, 13.832], [3.84, 5.073, 12.808], [5.258, 12.149, 12.805], [12.725, 6.926, 15.581], [9.043, 6.935, 15.301], [14.385, 10.004, 15.181], [10.808, 10.261, 15.367], [6.921, 14.002, 15.571], [10.443, 14.008, 15.265], [5.767, 2.922, 15.173], [9.419, 3.152, 15.346], [13.955, 4.971, 18.671], [10.342, 5.011, 18.625], [8.022, 8.541, 18.674], [11.613, 8.571, 18.763], [9.438, 12.102, 18.663], [13.033, 12.032, 18.622], [11.342, 15.602, 18.671], [14.954, 15.666, 18.775], [6.826, 3.01, 21.888], [10.434, 3.01, 21.888], [8.44, 6.547, 21.888], [12.048, 6.547, 21.888], [10.054, 10.085, 21.888], [13.662, 10.085, 21.888], [11.668, 13.622, 21.888], [15.277, 13.622, 21.888], [13.789, 7.726, 25.092], [10.181, 7.726, 25.092], [15.403, 11.264, 25.092], [11.795, 11.264, 25.092], [9.801, 14.801, 25.092], [13.409, 14.801, 25.092], [8.566, 4.189, 25.092], [12.175, 4.189, 25.092]]}, "structure_relaxed_by_DFT": {"cell_angstrom": [[7.217, 0.0, 0.0], [2.849, 14.149, 0.0], [0.0, 0.0, 30.592]], "elements": ["Ta", "Ta", "Ta", "Ta", "Ta", "Ta", "N", "N", "Ta", "Ta", "Ta", "Ta", "Ta", "Ta", "N", "N", "N", "N", "Ta", "Ta", "Ta", "Ta", "Ta", "Ta", "N", "N", "Ta", "Ta", "Ta", "Ta", "Ta", "Ta", "N", "N", "N", "N", "Ta", "Ta", "Ta", "Ta", "Ta", "Ta", "N", "N", "Ta", "Ta", "Ta", "Ta", "Ta", "Ta", "N", "N", "N", "N", "Ta", "Ta", "Ta", "Ta", "Ta", "Ta", "N", "N", "Ta", "Ta", "Ta", "Ta", "Ta", "Ta", "N", "N", "N", "N", "Ca", "Ca", "Ca", "Ca", "Ca", "Ca", "Ca", "Ca", "Ca", "Ca", "Ca", "Ca", "Ca", "Ca", "Ca", "Ca", "Ca", "Ca", "Ca", "Ca", "Ca", "Ca", "Ca", "Ca", "Ca", "Ca", "Ca", "Ca", "Ca", "Ca", "Ca", "Ca"], "positions_angstrom": [[5.106, 4.09, 5.674], [6.53, 11.165, 5.674], [3.019, 6.564, 5.656], [4.444, 13.639, 5.656], [6.937, 1.785, 5.663], [8.361, 8.86, 5.663], [1.862, 1.575, 5.519], [3.287, 8.65, 5.519], [2.045, 3.654, 5.948], [3.469, 10.729, 5.948], [3.994, 1.327, 5.938], [5.418, 8.402, 5.938], [7.42, 6.055, 5.875], [8.844, 13.13, 5.875], [7.181, 3.943, 5.5], [8.605, 11.017, 5.5], [3.555, 4.91, 6.831], [4.979, 11.984, 6.831], [1.729, 1.43, 7.822], [3.154, 8.504, 7.822], [7.042, 3.779, 7.852], [8.466, 10.854, 7.852], [5.095, 6.152, 7.803], [6.52, 13.227, 7.803], [7.208, 5.921, 7.96], [8.632, 12.996, 7.96], [5.968, 0.986, 8.215], [7.393, 8.061, 8.215], [2.098, 5.686, 8.199], [3.522, 12.761, 8.199], [4.06, 3.332, 8.212], [5.484, 10.407, 8.212], [3.608, 6.893, 9.187], [5.033, 13.968, 9.187], [7.47, 2.177, 9.187], [8.894, 9.252, 9.187], [7.044, 5.783, 10.141], [8.464, 12.859, 10.14], [3.668, 1.079, 10.152], [5.095, 8.153, 10.155], [1.722, 3.404, 10.179], [3.148, 10.478, 10.178], [3.848, 3.195, 10.376], [5.275, 10.268, 10.38], [4.089, 5.294, 10.517], [5.515, 12.367, 10.517], [5.981, 2.885, 10.576], [7.408, 9.959, 10.58], [0.668, 0.531, 10.53], [2.095, 7.606, 10.533], [7.661, 4.243, 13.773], [9.09, 11.324, 13.775], [5.611, 6.597, 11.467], [7.029, 13.672, 11.466], [3.717, 3.022, 12.494], [5.141, 10.093, 12.5], [1.762, 5.322, 12.525], [3.187, 12.393, 12.509], [5.632, 0.699, 12.524], [7.066, 7.771, 12.527], [0.526, 0.354, 12.73], [1.962, 7.432, 12.74], [0.756, 2.493, 12.72], [2.188, 9.568, 12.728], [2.614, 0.21, 12.789], [4.048, 7.282, 12.794], [6.041, 4.923, 12.739], [7.466, 12.003, 12.744], [4.145, 1.507, 13.789], [5.578, 8.573, 13.788], [3.855, 5.104, 12.772], [5.278, 12.178, 12.774], [12.72, 6.932, 15.531], [9.033, 6.991, 15.257], [14.417, 10.031, 15.198], [10.811, 10.344, 15.373], [6.863, 14.013, 15.527], [10.384, 14.048, 15.217], [5.803, 2.949, 15.2], [9.416, 3.237, 15.336], [13.965, 4.974, 18.595], [10.347, 5.02, 18.562], [8.016, 8.546, 18.597], [11.619, 8.582, 18.708], [9.44, 12.12, 18.596], [13.051, 12.031, 18.563], [11.358, 15.604, 18.575], [14.967, 15.67, 18.71], [6.83, 2.976, 21.813], [10.438, 2.976, 21.813], [8.444, 6.514, 21.813], [12.052, 6.514, 21.813], [10.058, 10.051, 21.813], [13.666, 10.051, 21.813], [11.672, 13.589, 21.813], [15.281, 13.589, 21.813], [13.793, 7.693, 25.017], [10.185, 7.693, 25.017], [15.407, 11.23, 25.017], [11.799, 11.23, 25.017], [9.805, 14.768, 25.017], [13.413, 14.768, 25.017], [8.57, 4.156, 25.017], [12.179, 4.156, 25.017]]}, "work_of_adhesion_is_capped": "The calculated work to part is larger than the metal's own work of cohesion, so the work of adhesion is the latter. The work to part is the interface's, and a margin of under about 0.1 J/m² doesn't settle which would break first.", "notes_on_the_results": {"warnings": ["The first layer's atoms have moved sideways against one another by 0.9 Å in rms, so that layer has turned or rearranged under the rest of the film, and the results are for that structure. In PET-MAD this placing takes 1.69 J/m² to part, against a median of 1.66 for all 16."]}, "run_times": ["search of a film's placings with PET-MAD (104 atoms): 51 s on 16 vCPUs (Intel Xeon).", "r²SCAN+rVV10 relaxation of a slab, 5 runs (32 to 104 atoms): 40 to 419 s each on 16 vCPUs (AMD EPYC, Intel Xeon)."]}